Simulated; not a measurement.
{"title": "Selective deposition: binding and first reactions of Al(iBu)₃ [triisobutylaluminium] on bare W(110)", "notation": "A star marks what is bound to the surface. iBu is isobutyl.", "series": [{"series": "Selective deposition: Al(iBu)₃ [triisobutylaluminium] on each surface", "what_changes": "the surface"}, {"series": "Selective deposition: each precursor on bare W(110)", "what_changes": "the precursor"}], "method": {"slab": "The slab was cut from the bulk crystal, with 4 atomic layers. The lowest 2 are held at the bulk's places. Its pattern was then repeated in a wider cell. For this record DFT relaxed all but the 42 held atoms of the slab's 84 (W₈₄), in a periodic cell of 12.94 by 12.94 Å at 118° (1.48 nm²) that is 30 Å high.", "dft": "Plane-wave PAW DFT, with a cutoff of 510 eV (around which the plane waves fade out), a 3×3 mesh of k-points shifted from Γ by 0.5 and 0.5 of a step, Gaussian smearing of 0.2 eV and a dipole correction. Each gas is one molecule in a box, at the same cutoff. Structures were converged on r²SCAN+rVV10's own forces, to 0.03 eV/Å unless a doubt says otherwise, by our optimiser, in which a learned potential only chooses the next point. Each energy is then a single point with a search for lower electronic states, magnetic ones included. The values in optB88-vdW, rev-vdW-DF2 and RPBE are such single points on r²SCAN+rVV10's structures, and not those methods' own minima or saddles. RPBE has no dispersion term, so can put a state that dispersion binds, as it does a large adsorbed molecule, far too high.", "search_for_poses": "Poses of the whole molecule were proposed by the learned potential PET-MAD-S 1.6.0 and another learned potential, from 240 starts and by brief heating. DFT relaxed 5 of the lowest. The bound state is the lowest that stayed whole, of those and of the reactions' own starts, and a lower one may exist.", "search_for_reactions": "The sorts of reaction were chosen by rule, from the molecule's groups and the face's sites. Each was searched with the potential PET-MAD (PET-MAD-S 1.6, learned from r²SCAN without spin), with D3(BJ) added, from many docked starts at a few sites of each kind and from the lowest poses, by climbing from half-made bonds and by driving them. DFT followed the likeliest paths of the likeliest sorts, going by their tops and by how firmly their products are held. A product is its own path's, and a lower one may lie at another site. A saddle has a negative curvature in DFT, and was followed down on both sides. No barrier was searched for between the gas, the bound state and a path's own start. A lower path, or another reaction altogether, may exist.", "warnings": "The optimiser's points go through the program's interface for dynamics, which can warn of a trajectory's energy whenever the search jumps to an unrelated structure. A real change of electronic state at a given structure shows against its single point, and is then listed as a doubt.", "states": "All of these are r²SCAN+rVV10's, unless a key names another method. An atom's number is its place in the cell, and a bonded neighbour is any atom within about 1.3 times the sum of the covalent radii, which at a saddle can be a mere contact. Energies count from the surface before the step, with any arriving gas far away. An imaginary wavenumber is from DFT's curvature along a direction that the optimiser's model gave, so its size is a lower limit. Bader's charges are left out where their basins were doubtful, and on a slab with covalent bonds between like atoms, where their signs can mislead. Löwdin's are on another scale, and are too positive by the electrons that their orbitals miss, as their mean shows. Where a molecule has no bound empty level, its LUMO is a state of its box. A d band's centre is taken from 10 eV below the Fermi level to 5 eV above. The dipole is the whole cell's, and is positive where its positive end is on top. Positions are those of the molecule and the atoms that hold it, with the vacuum along +z."}, "known_errors": ["This method's transition states missed our check against measurements: r²SCAN+rVV10 put 18 of 19, mostly of small molecules on silicon and metals, lower against the gas than experiments do, and was off by 0.38 eV on average (76% of their mean size, or 3.7 decades in a rate at 250 °C), and rev-vdW-DF2 by 0.30 eV (59%). A second check judged r²SCAN+rVV10's mean errors by pass marks that we fixed beforehand. Its measurements are mostly of small molecules, and its desorptions mostly of weakly bound ones, near 200 K. The 55 free-energy barriers to desorption from metals were 22% off, mostly too high, which passes, but is no better than guessing one value for all (rev-vdW-DF2 was 30% off, mostly too low, and misses). Without Au and Ag r²SCAN+rVV10's error is 32%, which would miss. The 31 on bare oxides and graphite were 18% off, which passes (rev-vdW-DF2 was 29% off, and misses). The 20 prefactors of desorption were 1.5 decades off, mostly too high, which only just passes, but is no better than guessing one value for all. The 16 free-energy barriers to a first reaction on metals were 26% off, mostly too low, which misses (rev-vdW-DF2 was 26% off, mostly too low, and misses). The 14 free-energy barriers to a layer's decomposition on metals were 51% off, mostly too high, which misses, and is no better than guessing one value for all (rev-vdW-DF2 was 50% off, and misses). The worst was four times too high, in a perfect layer that left its fragments no free site, and 3 more layers gave no value. The 10 chances that a precursor reacts at a collision were 4.2 decades off, too high in 8, which misses, and is no better than guessing one value for all (rev-vdW-DF2 was 4.0 decades off, too high in 8, and misses). About half of those references are our estimates from the dose that saturates a face, whereas the calculation is for its best site. The 12 chances that H₂ or CH₄ reacts at a collision with a metal were 1.6 decades off, too high in 12, which passes (rev-vdW-DF2 was 1.0 decades off, too high in 10, and passes). The 43 full layers' densities were 27% off, which misses. On metals the outcome was right for 42 of 43 molecules that react on heating, and 18 of 27 that leave whole, which misses. Another 5 of its slowest cases hadn't ended. No rate was checked for a precursor of Mo, Ru or Hf, on a native oxide, or for any precursor on a layer.", "In r²SCAN+rVV10, 39 bound states moved by 0.02 eV on average (1% of the binding), and by 0.2 eV at most. The tops of 34 fastest reactions moved by 0.11 eV (11% of the barrier): four were lower by 0.1 to 0.5 eV, and three were higher, the worst by 0.8 and 1.2 eV. Once a slower reaction's top fell by 0.5 eV, which made it the fastest. Both searches share their potentials and their rules for sites, so they can miss the same path.", "Outside the rates, energies are electronic ones, extrapolated to no smearing, with no zero-point, thermal or entropy terms and no spin–orbit coupling. They hold for this slab and coverage, and the slab's size wasn't varied for this case.", "The face is one ideal slab, without steps, defects or impurities other than any that its description names, and it carries one such molecule in each cell.", "These are calculated steps on ideal slabs, and no forecast of whether or where a film grows, even where the methods agree. A rule that we built on such steps called 22 of 50 published cases of selective deposition rightly (44%), where always saying “no selectivity” gets 25."], "binding": {"value": {"quantity": "adsorption energy, which is negative where it binds. With its sign turned it's the barrier to desorption, if none lies in the way of adsorption", "eV": {"r²SCAN+rVV10": -3.1, "optB88-vdW": -2.54, "rev-vdW-DF2": -2.59, "RPBE": -0.01}, "agreement": "The slab's 3 methods with dispersion agree on the sign, and span 0.56 eV, or 18% of r²SCAN+rVV10's value."}, "relaxed_poses_above_the_lowest_in_r²SCAN+rVV10_eV": "0.00, 0.05, 0.08, 0.18, 0.19. These are the relaxations' own energies, before any search for a lower magnetic state.", "held_by": "3 bonds between its Al and the face's W and 3 bonds between its C and the face's W", "shortest_distances_Å": {"its Al to the face's W": 2.71, "its C to the face's W": 2.57}, "its_most_stretched_bond": "C–H, by 5%", "states": {"the surface alone": {"bonded_neighbours_Å": {"W64": "10 W at 2.68 to 3.16", "W84": "10 W at 2.68 to 3.16"}, "bader_charges_e": {"W64": -0.06, "W84": -0.06}, "work_function_eV": 4.99, "d_band_centres_from_the_fermi_level_eV": {"W64": -0.19, "W84": -0.19}, "dipole_e_Å": 0.07}, "the free molecule": {"bonded_neighbours_Å": {"Al85": "C102 1.96, C89 1.97, C115 1.97"}, "bader_charges_e": {"Al85": 2.32}, "homo_lumo_gap_eV": {"r²SCAN+rVV10": 5.08}}, "the bound molecule": {"bonded_neighbours_Å": {"W64": "H98 2.06, C89 2.57, Al85 2.71, 10 W at 2.75 to 3.18", "W84": "H123 2.07, C115 2.60, 10 W at 2.74 to 3.24, Al85 2.75", "Al85": "C102 2.01, C115 2.02, C89 2.02, W64 2.71, W84 2.75, W81 2.77"}, "bader_charges_e": {"W64": -0.11, "W84": 0.04, "Al85": 2.29, "sum over the atoms from the gas": -0.1}, "work_function_eV": 3.92, "dipole_e_Å": 0.96}}, "vibrations": {"method": "r²SCAN+rVV10, harmonic, with imaginary wavenumbers written as negative", "moving_atoms": "C12H27Al", "zero_point_energy_less_the_reactants_eV": -0.11, "wavenumbers_per_cm": [3098, 3094, 3091, 3087, 3083, 3081, 3078, 3077, 3076, 3030, 3028, 3025, 3009, 3008, 3007, 3000, 2998, 2992, 2928, 2911, 2891, 2886, 2872, 2846, 2446, 2374, 2335, 1495, 1492, 1491, 1489, 1485, 1484, 1467, 1463, 1460, 1434, 1415, 1413, 1409, 1408, 1400, 1398, 1394, 1392, 1376, 1373, 1364, 1343, 1337, 1332, 1312, 1312, 1311, 1233, 1218, 1205, 1183, 1171, 1167, 1164, 1162, 1160, 1090, 1088, 1080, 1022, 1009, 997, 954, 954, 951, 942, 938, 936, 907, 904, 898, 828, 826, 823, 636, 628, 624, 567, 557, 546, 449, 443, 423, 405, 398, 390, 364, 355, 333, 295, 292, 288, 267, 247, 243, 231, 218, 210, 198, 170, 168, 138, 131, 125, 105, 100, 92, 89, 77, 72, 53, 50, 44]}, "positions_Å": "W64 2.33 3.85 12.75; W81 -0.23 2.74 12.74; W84 2.55 1.06 12.73; Al85 1.50 2.41 14.89; C86 1.47 4.72 17.54; C87 1.64 5.17 16.09; C88 2.25 6.56 16.04; C89 2.47 4.14 15.29; H90 0.83 5.42 18.08; H91 1.03 3.73 17.61; H92 2.44 4.70 18.04; H93 0.64 5.23 15.62; H94 2.32 6.95 15.01; H95 3.27 6.55 16.44; H96 1.65 7.29 16.59; H97 3.36 3.84 15.86; H98 2.99 4.75 14.47; C99 -2.48 1.17 16.16; C100 -0.95 1.21 16.10; C101 -0.38 1.13 17.52; C102 -0.45 2.46 15.37; H103 -2.92 1.15 15.15; H104 -2.84 0.28 16.67; H105 -2.87 2.05 16.67; H106 -0.62 0.31 15.55; H107 -0.70 0.22 18.02; H108 0.71 1.17 17.53; H109 -0.75 1.98 18.11; H110 -0.59 3.35 15.99; H111 -1.24 2.67 14.58; C112 3.61 1.41 17.53; C113 3.89 0.98 16.09; C114 4.77 -0.27 16.09; C115 2.58 0.76 15.31; H116 4.55 1.62 18.06; H117 2.99 2.31 17.57; H118 3.09 0.61 18.07; H119 4.46 1.78 15.59; H120 5.03 -0.59 15.07; H121 5.72 -0.10 16.61; H122 4.25 -1.11 16.56; H123 2.84 0.01 14.49; H124 1.89 0.13 15.89"}, "reactions": [{"sort": "scission of one of its C–H bonds", "equation": "Al(iBu)₃ → C₁₂H₂₆Al* + H*, by C–H scission", "reacting_bonds": {"where_the_path's_search_began": "at a C bonded to one Al, one C and two H, over one W atom", "bonds_to_break": ["C115–H123"], "pairs_that_the_search_drew_together": ["H123–W84", "C115–W84"]}, "outcome": "One saddle was found on the path. The product has a lower form, which a learned potential found and DFT relaxed, and the way to it wasn't calculated. The reaction energy is that form's.", "values": [{"quantity": "barrier, from the bound molecule to the highest saddle", "eV": {"r²SCAN+rVV10": 0.41, "optB88-vdW": 0.45, "rev-vdW-DF2": 0.39, "RPBE": 0.5}, "agreement": "The slab's 3 methods with dispersion span 0.06 eV, or 15% of r²SCAN+rVV10's value."}, {"quantity": "energy of the highest saddle, from the reactants apart", "eV": {"r²SCAN+rVV10": -2.69, "optB88-vdW": -2.09, "rev-vdW-DF2": -2.2, "RPBE": 0.49}, "agreement": "The slab's 3 methods with dispersion agree on the sign, and span 0.60 eV, or 22% of r²SCAN+rVV10's value. RPBE, without dispersion, has the opposite sign to r²SCAN+rVV10."}, {"quantity": "reaction energy with all the products on the surface, from the reactants apart", "eV": {"r²SCAN+rVV10": -4.13, "optB88-vdW": -3.4, "rev-vdW-DF2": -3.55, "RPBE": -0.97}, "agreement": "The slab's 3 methods with dispersion agree on the sign, and span 0.73 eV, or 18% of r²SCAN+rVV10's value. RPBE, without dispersion, has the same sign as r²SCAN+rVV10."}], "states": [{"state": "the path's start", "is": "a minimum", "energy_eV": -3.1, "lengths_Å": {"C115–H123": 1.14, "H123–W84": 2.07, "C115–W84": 2.6}, "bonded_neighbours_Å": {"W84": "H123 2.07, C115 2.60, 10 W at 2.74 to 3.24, Al85 2.75", "C115": "H124 1.10, H123 1.14, C113 1.54, Al85 2.02, W84 2.60", "H123": "C115 1.14, W84 2.07"}, "bader_charges_e": {"W84": 0.04, "C115": -0.75, "H123": -0.07, "sum over the atoms from the gas": -0.1}, "work_function_eV": 3.91, "dipole_e_Å": 0.96, "other_bonds_since_the_reactants": "W64–Al85, W64–C89, W64–H98, W81–Al85, W81–C102, W81–H111 and W84–Al85 formed"}, {"state": "the saddle", "is": "a saddle", "energy_eV": -2.69, "lengths_Å": {"C115–H123": 1.62, "H123–W84": 1.85, "C115–W84": 2.37}, "imaginary_wavenumber_per_cm": 926, "bonded_neighbours_Å": {"W84": "H123 1.85, C115 2.37, Al85 2.72, 10 W at 2.74 to 3.24", "C115": "H124 1.10, C113 1.53, Al85 1.99, W84 2.37", "H123": "W84 1.85, W83 2.07"}, "bader_charges_e": {"W84": 0.23, "C115": -0.89, "H123": -0.26, "sum over the atoms from the gas": -0.45}, "work_function_eV": 3.91, "dipole_e_Å": 0.96, "other_bonds_since_the_reactants": "W64–Al85, W64–C89, W64–H98, W81–Al85, W81–C102, W81–H111, W83–H123 and W84–Al85 formed"}, {"state": "the path's end", "is": "a minimum", "energy_eV": -2.96, "lengths_Å": {"C115–H123": 2.22, "H123–W84": 1.96, "C115–W84": 2.21}, "bonded_neighbours_Å": {"W84": "H123 1.96, C115 2.21, Al85 2.76, 10 W at 2.77 to 3.25", "C115": "H124 1.10, C113 1.53, Al85 1.97, W84 2.21", "H123": "W83 1.88, W67 1.92, W84 1.96"}, "bader_charges_e": {"W84": 0.41, "C115": -1.0, "H123": -0.46, "sum over the atoms from the gas": -0.79}, "work_function_eV": 3.99, "dipole_e_Å": 0.9, "other_bonds_since_the_reactants": "W64–Al85, W64–C89, W64–H98, W67–H123, W81–Al85, W81–C102, W81–H111, W83–H123 and 1 more formed"}, {"state": "the settled product", "bonded_neighbours_Å": {"W84": "H123 2.01, C115 2.17, Al85 2.69, 10 W at 2.72 to 3.20", "C115": "H124 1.15, C113 1.53, W84 2.17, W80 2.36, W83 2.37, Al85 2.45", "H123": "W68 1.90, W84 2.01, W67 2.04"}, "loewdin_charges_e": {"W84": 0.27, "C115": -0.56, "H123": -0.21, "mean of all atoms": 0.1}, "work_function_eV": 4.11, "dipole_e_Å": 0.8}], "positions_Å": {"the saddle": "W64 2.33 3.85 12.75; W81 -0.21 2.73 12.73; W83 2.70 -1.68 12.63; W84 2.56 1.06 12.77; Al85 1.51 2.40 14.89; C86 1.52 4.64 17.54; C87 1.66 5.12 16.10; C88 2.26 6.52 16.08; C89 2.49 4.13 15.27; H90 0.88 5.31 18.12; H91 1.10 3.64 17.60; H92 2.50 4.62 18.03; H93 0.66 5.19 15.65; H94 2.30 6.93 15.05; H95 3.28 6.53 16.46; H96 1.66 7.23 16.66; H97 3.40 3.83 15.82; H98 2.99 4.76 14.45; C99 -2.45 1.13 16.20; C100 -0.93 1.14 16.07; C101 -0.29 0.97 17.44; C102 -0.44 2.42 15.37; H103 -2.94 1.19 15.21; H104 -2.81 0.21 16.66; H105 -2.79 1.98 16.78; H106 -0.64 0.27 15.45; H107 -0.61 0.04 17.91; H108 0.80 0.96 17.38; H109 -0.58 1.80 18.10; H110 -0.58 3.29 16.02; H111 -1.23 2.65 14.59; C112 3.67 1.27 17.37; C113 3.96 0.95 15.90; C114 4.88 -0.27 15.86; C115 2.65 0.78 15.12; H116 4.60 1.44 17.92; H117 3.04 2.15 17.48; H118 3.15 0.43 17.84; H119 4.52 1.80 15.47; H120 5.33 -0.44 14.86; H121 5.74 -0.14 16.52; H122 4.35 -1.18 16.14; H123 3.23 -0.19 13.96; H124 2.07 -0.05 15.54", "the settled product": "W64 2.33 3.81 12.64; W67 5.25 -0.56 12.64; W68 5.05 2.21 12.64; W80 0.00 -0.06 12.65; W81 -0.20 2.75 12.75; W83 2.68 -1.65 12.74; W84 2.54 1.10 12.69; Al85 1.58 2.23 14.94; C86 2.14 5.25 16.54; C87 3.29 4.27 16.31; C88 4.44 4.55 17.27; C89 2.82 2.81 16.38; H90 2.49 6.29 16.48; H91 1.35 5.13 15.79; H92 1.70 5.10 17.53; H93 3.68 4.46 15.29; H94 5.29 3.89 17.07; H95 4.12 4.38 18.31; H96 4.79 5.58 17.19; H97 2.39 2.63 17.38; H98 3.71 2.16 16.30; C99 -2.54 1.70 16.45; C100 -1.08 1.35 16.20; C101 -0.35 1.14 17.52; C102 -0.38 2.44 15.36; H103 -3.09 1.80 15.50; H104 -3.05 0.92 17.03; H105 -2.63 2.65 16.98; H106 -1.07 0.40 15.64; H107 0.69 0.84 17.37; H108 -0.34 2.06 18.11; H109 -0.84 0.36 18.12; H110 -0.32 3.36 15.95; H111 -1.17 2.75 14.61; C112 3.40 -0.72 16.13; C113 2.29 -1.20 15.21; C114 1.23 -1.97 15.98; C115 1.71 -0.13 14.27; H116 4.17 -0.17 15.59; H117 2.99 -0.07 16.91; H118 3.88 -1.58 16.62; H119 2.84 -2.07 14.62; H120 0.42 -2.31 15.32; H121 1.66 -2.86 16.45; H122 0.78 -1.34 16.75; H123 4.26 0.86 13.71; H124 0.59 -0.13 14.57"}}, {"sort": "scission of its Al–iBu bond", "equation": "Al(iBu)₃ → Al(iBu)₂* + iBu*", "reacting_bonds": {"where_the_path's_search_began": "with the molecule's Al brought to a W atom bonded to ten W, and its C to a W atom bonded to ten W", "bonds_to_break": ["Al85–C89"], "pairs_that_the_search_drew_together": ["Al85–W78", "C89–W83"]}, "outcome": "One saddle was found on the path.", "values": [{"quantity": "barrier, from the bound molecule to the highest saddle", "eV": {"r²SCAN+rVV10": 0.07, "optB88-vdW": -0.02, "rev-vdW-DF2": 0.0, "RPBE": -0.05}, "agreement": "The slab's 3 methods with dispersion lie on both sides of zero, and span 0.09 eV, about a value near zero. RPBE, without dispersion, has the opposite sign to r²SCAN+rVV10."}, {"quantity": "energy of the highest saddle, from the reactants apart", "eV": {"r²SCAN+rVV10": -3.03, "optB88-vdW": -2.56, "rev-vdW-DF2": -2.59, "RPBE": -0.06}, "agreement": "The slab's 3 methods with dispersion agree on the sign, and span 0.47 eV, or 16% of r²SCAN+rVV10's value. RPBE, without dispersion, has the same sign as r²SCAN+rVV10."}, {"quantity": "reaction energy with all the products on the surface, from the reactants apart", "eV": {"r²SCAN+rVV10": -3.81, "optB88-vdW": -3.11, "rev-vdW-DF2": -3.27, "RPBE": -0.74}, "agreement": "The slab's 3 methods with dispersion agree on the sign, and span 0.70 eV, or 18% of r²SCAN+rVV10's value. RPBE, without dispersion, has the same sign as r²SCAN+rVV10."}], "states": [{"state": "the saddle", "is": "a saddle", "energy_eV": -3.03, "lengths_Å": {"Al85–C89": 2.49, "Al85–W78": 2.72, "C89–W83": 2.32}, "imaginary_wavenumber_per_cm": 62, "bonded_neighbours_Å": {"W78": "H123 2.10, C115 2.51, Al85 2.72, 10 W at 2.74 to 3.24", "W83": "C89 2.32, 10 W at 2.74 to 3.22, Al85 2.74", "Al85": "C102 2.00, C115 2.05, C89 2.49, W78 2.72, W83 2.74, W79 2.75", "C89": "H98 1.11, H97 1.12, C87 1.54, W83 2.32, Al85 2.49"}, "loewdin_charges_e": {"W78": 0.21, "W83": 0.26, "Al85": 0.34, "C89": -0.53, "mean of all atoms": 0.1}, "work_function_eV": 4.01, "dipole_e_Å": 0.88, "other_bonds_since_the_reactants": "W78–C115, W78–H123, W79–Al85 and W84–H93 formed"}, {"state": "the path's end", "is": "a minimum", "energy_eV": -3.81, "lengths_Å": {"Al85–C89": 3.88, "Al85–W78": 2.65, "C89–W83": 2.32}, "bonded_neighbours_Å": {"W78": "C115 2.51, Al85 2.65, 10 W at 2.73 to 3.26", "W83": "H97 2.05, C89 2.32, 10 W at 2.70 to 3.21, Al85 3.04", "Al85": "C102 1.99, C115 2.08, W78 2.65, W79 2.67, W83 3.04, W74 3.06", "C89": "H98 1.14, H97 1.15, C87 1.53, W84 2.32, W83 2.32, W67 2.39"}, "bader_charges_e": {"W78": 0.05, "W83": 0.13, "Al85": 1.79, "C89": -0.56, "sum over the atoms from the gas": -0.33}, "loewdin_charges_e": {"W78": 0.23, "W83": 0.23, "Al85": 0.18, "C89": -0.53, "mean of all atoms": 0.1}, "work_function_eV": 3.95, "dipole_e_Å": 0.93, "other_bonds_since_the_reactants": "W67–C89, W67–H98, W74–Al85, W78–C115, W79–Al85, W83–Al85, W83–H97, W84–C87 and 2 more formed"}]}], "rates": {"about": "Rates are by transition-state theory, from each named method's energies on r²SCAN+rVV10's structures, with a value for each temperature. The spread is the range of the methods' logarithms. rev-vdW-DF2 and optB88-vdW are close kin, so their agreement shows little. Gases are ideal, with their translation, rigid rotation, symmetry number and spin. Calculated vibrations are r²SCAN+rVV10's harmonic ones, of the whole molecule and of the surface's light atoms that it engages. A small imaginary one counts as real, and any under 50 cm⁻¹ is raised to that. Estimated vibrations come from a rule of ours, which turns a gas's rigid motions into soft vibrations and is fitted to calculated ones, so their prefactors are only typical ones. On 919 calculated states, most of them outside that fit, it misses the free energy's thermal part by 12% on average (about 13-fold in a rate at 280 °C), and by far more with bulky ligands, so it's shifted to match a like calculated state where there is one. Every site is taken to cover 0.2 nm², to match the calculated one, to ignore its neighbours and to trap each molecule that strikes it while it's empty. Desorption follows from that by detailed balance. “At once” marks a constant over kT/h, about 10¹³ s⁻¹, where this theory fails and no spread is given. A reaction's rate is how fast an unreacted site is converted for good, if that were its only reaction. A product can fall back until its by-product leaves, or until a further step uses it up, which is assumed to take a second. Only the time that a site spends unreacted is counted, so a rate can exceed that step's. An H atom that splits off an arriving molecule on a metal is assumed not to return. The rate includes the wait for a molecule, so it can't exceed the collisions, and methods that all reach that limit may still differ on the barrier. Tunnelling, other conformers and a weakly bound molecule's free gliding are left out, so the spread isn't the whole error. These are single steps on an ideal face, and not rates of growth.", "celsius": [150, 250, 350, 450], "gas_pressure_Pa": 10, "log10_collisions_with_a_site_per_second": [4.3, 4.2, 4.2, 4.1], "the_whole_molecule": {"vibrations": "calculated", "entropy_of_adsorption_J_per_mol_K_at_250_C_and_1_bar": -253, "desorption": {"log10_prefactor_per_second_at_250_C": 21.2, "arrhenius_activation_energy_eV_at_250_C": {"r²SCAN+rVV10": 3.16, "rev-vdW-DF2": 2.66, "optB88-vdW": 2.6}, "log10_rate_constant_per_second": {"r²SCAN+rVV10": [-16.5, -9.2, -4.4, -0.9], "rev-vdW-DF2": [-10.4, -4.4, -0.3, 2.6], "optB88-vdW": [-9.8, -3.8, 0.2, 3.0], "spread": [6.7, 5.4, 4.6, 3.9]}}, "log10_share_of_sites_taken_if_it_did_not_react": {"r²SCAN+rVV10": [0.0, 0.0, 0.0, 0.0], "rev-vdW-DF2": [0.0, 0.0, 0.0, 0.0], "optB88-vdW": [0.0, 0.0, 0.0, 0.0], "spread": [0.0, 0.0, 0.0, 0.0]}}, "reactions": [{"equation": "Al(iBu)₃ → C₁₂H₂₆Al* + H*, by C–H scission", "vibrations": "calculated and estimated", "over_its_transition_state_from_the_bound_molecule": {"log10_prefactor_per_second_at_250_C": 13.5, "arrhenius_activation_energy_eV_at_250_C": {"r²SCAN+rVV10": 0.37, "rev-vdW-DF2": 0.36, "optB88-vdW": 0.41}, "log10_rate_constant_per_second": {"r²SCAN+rVV10": [9.1, 10.0, 10.5, 11.0], "rev-vdW-DF2": [9.3, 10.1, 10.7, 11.1], "optB88-vdW": [8.7, 9.6, 10.2, 10.7], "spread": [0.6, 0.5, 0.5, 0.4]}}, "log10_reverse_rate_constant_per_second": {"r²SCAN+rVV10": [-4.9, -1.5, 0.8, 2.4], "rev-vdW-DF2": [-3.8, -0.7, 1.5, 3.0], "optB88-vdW": [-3.3, -0.3, 1.8, 3.3], "spread": [1.6, 1.2, 1.0, 0.9]}, "log10_chance_that_a_colliding_molecule_reacts_before_it_leaves": {"r²SCAN+rVV10": [0.0, 0.0, 0.0, 0.0], "rev-vdW-DF2": [0.0, 0.0, 0.0, 0.0], "optB88-vdW": [0.0, 0.0, 0.0, 0.0], "spread": [0.0, 0.0, 0.0, 0.0]}, "log10_rate_per_site_per_second_if_it_were_the_only_reaction": {"r²SCAN+rVV10": [4.3, 4.2, 4.2, 4.1], "rev-vdW-DF2": [4.3, 4.2, 4.2, 4.1], "optB88-vdW": [4.3, 4.2, 4.2, 4.1], "spread": [0.0, 0.0, 0.0, 0.0]}}, {"equation": "Al(iBu)₃ → Al(iBu)₂* + iBu*", "vibrations": "calculated", "over_its_transition_state_from_the_bound_molecule": {"log10_prefactor_per_second_at_250_C": 13.5, "arrhenius_activation_energy_eV_at_250_C": {"r²SCAN+rVV10": 0.09}, "log10_rate_constant_per_second": {"r²SCAN+rVV10": [12.5, 12.7, 12.8, 12.9], "rev-vdW-DF2": ["at once", "at once", "at once", "at once"], "optB88-vdW": ["at once", "at once", "at once", "at once"]}}, "log10_reverse_rate_constant_per_second": {"r²SCAN+rVV10": [2.9, 4.8, 6.1, 7.0], "rev-vdW-DF2": [4.0, 5.7, 6.8, 7.6], "optB88-vdW": [5.5, 6.9, 7.8, 8.5], "spread": [2.6, 2.1, 1.7, 1.5]}, "log10_chance_that_a_colliding_molecule_reacts_before_it_leaves": {"r²SCAN+rVV10": [0.0, 0.0, 0.0, 0.0], "rev-vdW-DF2": [0.0, 0.0, 0.0, 0.0], "optB88-vdW": [0.0, 0.0, 0.0, 0.0], "spread": [0.0, 0.0, 0.0, 0.0]}, "log10_rate_per_site_per_second_if_it_were_the_only_reaction": {"r²SCAN+rVV10": [4.3, 4.2, 4.2, 4.1], "rev-vdW-DF2": [4.3, 4.2, 4.2, 4.1], "optB88-vdW": [4.3, 4.2, 4.2, 4.1], "spread": [0.0, 0.0, 0.0, 0.0]}}]}, "run_times": ["placing of the adsorbate's starts, by geometry alone: 9 s on 4 vCPUs (AMD EPYC).", "relaxations with a learned potential, and not DFT, 2 runs (124 atoms): 2 to 52 s each on one shared H100.", "anneals by molecular dynamics, and relaxations with a learned potential, and not DFT, 3 runs (124 atoms): 37 to 48 s each on one shared H100.", "search for poses with the learned potential PET-MAD-S 1.6.0 and D3 (124 atoms): 2,573 s on 16 vCPUs (AMD EPYC).", "r²SCAN+rVV10 relaxation, with the learned potential PET-MAD choosing the steps, 7 runs (84 to 124 atoms): 83 to 444 s each on 32 vCPUs (AMD EPYC, Intel Xeon).", "r²SCAN+rVV10 single point, with a search for lower electronic states, 9 runs (84 to 124 atoms): 622 to 2,221 s each on 32 vCPUs (AMD EPYC, Intel Xeon).", "r²SCAN+rVV10 relaxation of a molecule in the DFT code, with the learned potential PET-MAD choosing the steps (40 atoms): 83 s on 16 vCPUs (AMD EPYC).", "r²SCAN+rVV10 single point of a molecule in the DFT code, with a search for lower electronic states (40 atoms): 36 s on 16 vCPUs (AMD EPYC).", "search for the step's paths with the learned potential PET-MAD and D3(BJ), 2 runs (124 atoms): 3,687 to 5,478 s each on 16 vCPUs (AMD EPYC, Intel Xeon).", "r²SCAN+rVV10 search for saddles and their ends in the DFT code, with the learned potential PET-MAD choosing the steps, 2 runs (124 atoms): 2,849 to 9,093 s each on 32 vCPUs (AMD EPYC, Intel Xeon).", "rev-vdW-DF2 single point of a molecule in the DFT code, with a search for lower electronic states (40 atoms): 41 s on 16 vCPUs (AMD EPYC).", "optB88-vdW single point of a molecule in the DFT code, with a search for lower electronic states (40 atoms): 54 s on 16 vCPUs (Intel Xeon).", "RPBE single point of a molecule in the DFT code, with a search for lower electronic states (40 atoms): 68 s on 16 vCPUs (Intel Xeon).", "rev-vdW-DF2 single point, with a search for lower electronic states, 3 runs (84 to 124 atoms): 330 to 507 s each on 32 vCPUs (AMD EPYC, Intel Xeon).", "optB88-vdW single point, with a search for lower electronic states, 3 runs (84 to 124 atoms): 246 to 625 s each on 32 vCPUs (AMD EPYC, Intel Xeon).", "RPBE single point, with a search for lower electronic states, 3 runs (84 to 124 atoms): 374 to 1,058 s each on 32 vCPUs (AMD EPYC, Intel Xeon).", "rev-vdW-DF2 single points on 3 structures in the DFT code, with a search for lower electronic states, 2 runs (124 atoms): 1,750 to 3,064 s each on 32 vCPUs (AMD EPYC, Intel Xeon).", "optB88-vdW single points on 3 structures in the DFT code, with a search for lower electronic states, 2 runs (124 atoms): 1,027 to 1,572 s each on 32 vCPUs (AMD EPYC, Intel Xeon).", "RPBE single points on 3 structures in the DFT code, with a search for lower electronic states, 2 runs (124 atoms): 923 to 2,252 s each on 32 vCPUs (AMD EPYC, Intel Xeon).", "r²SCAN+rVV10 force constants by finite differences in the DFT code, 9 runs (124 atoms): 2,811 to 12,571 s each on 32 vCPUs (AMD EPYC, Intel Xeon).", "r²SCAN+rVV10 force constants by finite differences in the DFT code (40 atoms): 2,478 s on 16 vCPUs (AMD EPYC)."]}